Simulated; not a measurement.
{"formula": "La2NiRh4Ge3", "space_group": "P-4m2", "property": "magnetic ground state among collinear orders", "method": {"name": "r²SCAN", "program": "dft", "known_error": "On metals of V to Ni other than oxides and halides in our tests, it told rightly whether a magnet has a net moment or is an antiferromagnet in 82 of 96, made strong magnets' net moments 14% too large on average, and gave moments to 13 of 22 that have no magnetic order. Its competing phases and elements may have used any of our builds. Put on one zero, their energies agreed within 0.13 meV per atom in nine of ten, but about one magnetic run in fifty ended in another state."}, "notes": ["The moments are spins alone, and a site's is that within a sphere whose radius is about 0.4 of its atom's shortest bond.", "A label such as Rh3 counts that element's sites, in the structure's order.", "Plain r²SCAN's moments in the antiferromagnetic metals that we tested were about right where the measured ones are large, but 1 to 2 μB too high where those are about 2 μB or less. Plain r²SCAN also gives moments, small or large, to many metals that have no magnetic order."], "caution": "Some of these results are doubtful; see the notes after them.", "structure": {"cell": {"a": 4.22, "c": 10.211}, "sites": [["La", "2g", 0, 0.5, 0.2419], ["Ni", "1a", 0, 0, 0], ["Rh", "1c", 0.5, 0.5, 0.5], ["Rh", "1d", 0, 0, 0.5], ["Rh", "2g", 0, 0.5, 0.8714], ["Ge", "1b", 0.5, 0.5, 0], ["Ge", "2g", 0, 0.5, 0.6276]], "relaxed_in": "r²SCAN", "starting_structure": "a calculated one from the Alexandria database"}, "values": {"magnetic_order": "antiferromagnetic", "kind_of_order_is_decided_in_this_method": false, "net_moment_μB_per_formula_unit": 0.0, "site_moments_μB": {"Ni": [0.51, -0.51], "Rh3": [0.11, -0.11]}, "list_of_orders": [{"order": "the ground state's order (spins opposed in none of the Ni–Ni pairs at 4.22 Å and all at 10.21 Å)", "energy_meV_per_magnetic_atom": -2.3}, {"order": "parallel spins", "energy_meV_per_magnetic_atom": 0}, {"order": "spins opposed in half of the Ni–Ni pairs at 4.22 Å and all at 10.21 Å (0.3 μB on Ni)", "energy_meV_per_magnetic_atom": 5.5}, {"order": "no moments", "energy_meV_per_magnetic_atom": 7.7}]}, "ground_state": {"method": "r²SCAN", "program": "dft", "energy_above_hull_meV_per_atom": 38}, "notes_on_the_results": {"notes": ["By their coarse meshes of k-points, the list's energies can be several meV off.", "The magnetic order is undecided, since the lowest states are too close to rank with confidence. One of them has a net moment of 0.6 μB per formula unit, and the values are for another. Spins are parallel out to 9.44 Å, and opposed in all of the Ni–Ni pairs at 10.21 Å and in all at 11.05 Å. The spins form alternating (001) layers, 10.2 Å apart.", "This is the lowest state found from seven collinear starts. The list's distances and energies, per Ni, are from rougher runs with fewer k-points, on the structure relaxed from parallel spins. With the full k-points, and relaxed only where that promised a gain, this state lies 1.8 meV per Ni below parallel spins. Relaxing this order promised next to no gain, so its structure is the one to which the parallel start relaxed. The list leaves out further states, from +12.1 up."]}}